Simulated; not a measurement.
{"formula": "YbFe4Al8", "space_group": "I4/mmm", "property": "magnetic moments under pressure", "method": {"name": "r²SCAN, from cells of slightly less and more volume with the shape and atoms relaxed, at 0 K", "program": "dft", "known_error": "In our tests of r²SCAN on three strongly magnetic metals, the net moment's fall with pressure was within 12% of the measured one in two of them, but three times too small in YFe₂, and in 29 crystals whose d ln m/d ln V was 1 or more, another meta-GGA found no magnetic order in half, and typically differed by a factor of two in the rest."}, "notes": ["The values leave out spin–orbit coupling.", "The remaining notes are on the crystal's structure and ground state.", "r²SCAN binds trivalent Yb too weakly, by about 0.6 eV for each Yb atom beyond its usual error, and divalent YbCl₂ by 0.4, in our tests against measurement. It also puts Yb's filled 4f levels too high, which narrows the gap of a compound of divalent Yb or closes it.", "r²SCAN can give a metal moments that are too large, or that the real one lacks, and can choose the wrong order."], "structure": {"cell": {"a": 8.706, "c": 4.998}, "sites": [["Yb", "2a", 0, 0, 0], ["Fe", "8f", 0.25, 0.25, 0.25], ["Al", "8i", 0.3394, 0, 0], ["Al", "8j", 0.277, 0.5, 0]], "relaxed_in": "r²SCAN", "starting_structure": "a calculated one from the Materials Project"}, "values": {"log_moment_slope_with_log_volume": 1.48, "hydrostatic_bulk_modulus_GPa": 110}, "ground_state": {"method": "r²SCAN", "program": "dft", "energy_above_hull_meV_per_atom": 0, "magnetic_order": "ferromagnetic"}, "notes_on_the_results": {"notes": ["With 2% less and more volume (steps of 0.02 in ln V), and the shape and atoms relaxed, in the same magnetic order, the pressure changes by +2.34 and −2.08 GPa, which is a bulk modulus of 110 GPa. Each 1% of volume changes a by 0.34% and c by 0.33%.", "The integral of the spin density's size, which is 0.76 μB per atom, changes by −2.75% when squeezed and by +3.16% when stretched, so d ln m/d ln V is 1.48. The net moment changes by −0.197 and +0.240 μB per formula unit.", "The remaining notes are on the crystal's structure and ground state.", "Spin–orbit coupling takes the ground state's density of states at the Fermi level from 0.54 to 0.68 per eV per atom."]}, "run_times": {"this_property": ["r²SCAN relaxation in a fixed cell, 5 runs (13 atoms, 500 k-points, spin-polarised): from 87 s (2 steps) to 2.1 min (3 steps) on 16 vCPUs (AMD EPYC), summing to 8.7 min."]}}